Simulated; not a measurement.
{"formula": "GeNb2Se6", "space_group": "C2/m", "property": "relaxed structure and formation energy", "method": {"name": "r²SCAN+rVV10", "program": "dft", "known_error": "On layered crystals in our tests, it missed measured formation enthalpies by 0.08 eV per atom and volumes by 1.9% on average. Its competing phases and elements may have used any of our builds. Put on one zero, their energies agreed within 0.13 meV per atom in nine of ten, but about one magnetic run in fifty ended in another state."}, "notes": ["A learned potential took the relaxation's first steps, and DFT finished it. No distortion of lower symmetry was looked for, except any that an order of spins or orbitals brings, so the crystal may be unstable against one.", "The hull is built from a list of measured and predicted phases of these elements, in the same method. Most of those were relaxed by a learned potential and then loosely by DFT, which in a few left the potential's cell as it was.", "In our tests the cohesive energies of 22 transition metals missed by 0.4 eV per atom on average, and a compound carries its elements' errors in proportion.", "The states at the Fermi level are averaged over about 0.1 eV.", "A label such as Se1 counts that element's sites, in the structure's order.", "The formation energy is relative to diamond Ge, bcc Nb and trigonal Se.", "Our list of phases has no other structure of this formula, so none was compared."], "values": {"formation_energy_eV_per_atom": -0.651, "energy_above_hull_meV_per_atom": 122, "cohesive_energy_eV_per_atom": 4.41, "band_gap_eV": 0.0, "states_at_fermi_level_per_eV_per_atom": 0.37, "unenhanced_sommerfeld_coefficient_mJ_per_K2_per_mol_of_atoms": 0.87, "density_g_per_cm3": 5.87, "volume_Å3_per_atom": 23.0, "magnetic_order": "none", "dimensions_of_bonding": 2, "is_polar": false, "nearest_neighbours_Å": {"Nb–Se": 2.6, "Ge–Se": 2.66}, "neighbours": {"Ge": "4 Se (2 at 2.66 and 2 at 2.67 Å) [GeSe₄ square, angles 78 to 102°]", "Nb": "7 Se (2 at 2.60, 4 at 2.62 and 1 at 2.77 Å) and 2 Nb at 3.36 Å", "Se1": "2 Nb at 2.62 Å and 1 Ge at 2.66 Å", "Se2": "2 Nb at 2.60 Å and 1 Ge at 2.67 Å", "Se3": "3 Nb (2 at 2.62 and 1 at 2.77 Å)"}, "shortest_distances_of_other_pairs_Å": {"Ge–Ge": 3.36, "Ge–Nb": 3.57}, "lowest_mixture_of_other_formulas": [{"formula": "NbSe2", "space_group": "P6_3/mmc", "share_of_atoms": 0.667, "formation_energy_eV_per_atom": -1.009, "structure_is_from": "the Materials Project"}, {"formula": "GeSe2", "space_group": "I-42d", "share_of_atoms": 0.333, "formation_energy_eV_per_atom": -0.301, "structure_is_from": "the Materials Project"}], "energy_above_that_mixture_meV_per_atom": 122}, "structure": {"cell": {"a": 12.516, "b": 3.356, "c": 10.666, "beta": 112.45}, "sites": [["Ge", "2a", 0, 0, 0], ["Nb", "4i", 0.3113, 0, 0.7017], ["Se", "4i", 0.018, 0, 0.257], ["Se", "4i", 0.2284, 0, 0.1352], ["Se", "4i", 0.3415, 0, 0.4574]], "relaxed_in": "r²SCAN+rVV10", "before_relaxation": {"source": "a calculated one from the Alexandria database", "space_group": "C2/m", "cell": {"a": 13.739, "b": 3.377, "c": 11.119, "beta": 116.26}, "sites": [["Ge", "2a", 0, 0, 0], ["Nb", "4i", 0.3162, 0, 0.7021], ["Se", "4i", 0.0246, 0, 0.2546], ["Se", "4i", 0.2183, 0, 0.1412], ["Se", "4i", 0.332, 0, 0.4609]]}}, "notes_on_the_results": {"notes": ["Through its 4 Se, Ge shares edges with 4 Nb. Through its 7 Se, Nb shares faces with 2 Nb, and edges with 2 Ge and 2 Nb.", "The strongest bonds, judged by their lengths, form layers, and the shortest contact between those is Se–Se at 3.55 Å.", "No lower state came from starting with parallel spins."]}, "run_times": {"relaxation_and_ground_state": ["The learned potential PET-MAD, first guess at the structure, which DFT may not use (9 atoms): 13 s on 4 vCPUs (Intel Xeon).", "r²SCAN+rVV10 single point (9 atoms, 54 k-points, spin-polarised): 24 s on 4 vCPUs (Intel Xeon).", "r²SCAN+rVV10 single point, 3 runs (9 atoms, 225 k-points, light settings): from 5 s to 14 s (spin-polarised) on 16 vCPUs, summing to 32 s.", "r²SCAN+rVV10 relaxation, 3 runs (9 atoms): from 9 s (225 k-points, 6 steps) to 16 s (432 k-points, 4 steps) on 16 vCPUs, summing to 36 s.", "r²SCAN+rVV10 single point with band energies (9 atoms, 225 k-points, bands at 277 k-points): 10 s on 16 vCPUs (AMD EPYC).", "Together these used 23 vCPU-minutes."]}}